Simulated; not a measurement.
{"formula": "BaPd(IO3)4", "space_group": "P1", "property": "the band gap in LAK, TASK, mTASK or HLE17, semilocal stand-ins for a hybrid", "method": {"name": "a meta-GGA made for gaps, starting from the crystal as relaxed in r²SCAN", "program": "VASP 6.6.1", "settings": {"functional": "TASK"}, "run_in": "TASK", "in_general": "Each meta-GGA is self-consistent on the ground state's structure and magnetic order, without spin–orbit coupling. Against measured gaps, our mean signed errors for s–p semiconductors and for insulators over 4.5 eV were: TASK +0.1 and −0.5 eV, mTASK +0.4 and +0.5, LAK −0.2 and −2.4, HLE17 −0.3 and −1.7, and r²SCAN −0.6 and −2.5. All were low for oxides with empty d shells, and TASK averaged −0.7 in oxides and fluorides. VASP gives the levels, and our own scripts find the band edges. Any check in GPAW calls Libxc through a wrapper of our own for LAK and HLE17, and makes some of its PAW files afresh."}, "structure": {"cell": {"a": 5.835, "b": 7.374, "c": 8.109, "alpha": 105.35, "beta": 94.36, "gamma": 112.66}, "sites": [["Ba", "1a", 0.0008, 0.0003, 0.0003], ["Pd", "1a", 0.2191, 0.9977, 0.4747], ["I", "1a", 0.3011, 0.6928, 0.6898], ["I", "1a", 0.3075, 0.6432, 0.1739], ["I", "1a", 0.6111, 0.3441, 0.848], ["I", "1a", 0.6823, 0.308, 0.3425], ["O", "1a", 0.0326, 0.3955, 0.0943], ["O", "1a", 0.0801, 0.7809, 0.5928], ["O", "1a", 0.111, 0.7894, 0.2356], ["O", "1a", 0.1692, 0.697, 0.8862], ["O", "1a", 0.2919, 0.2109, 0.7066], ["O", "1a", 0.3401, 0.2131, 0.3528], ["O", "1a", 0.424, 0.6436, 0.3865], ["O", "1a", 0.483, 0.3109, 0.0417], ["O", "1a", 0.5765, 0.9396, 0.774], ["O", "1a", 0.6306, 0.6018, 0.8781], ["O", "1a", 0.688, 0.0639, 0.2283], ["O", "1a", 0.8121, 0.3393, 0.5637]], "relaxed_in": "r²SCAN", "starting_structure": "a measured one from the Crystallography Open Database"}, "values": {"band_gap_in_TASK_in_eV": 2.42, "excess_of_the_least_direct_gap_over_the_band_gap_in_TASK_in_eV": 0.04}, "notes_on_the_results": {"notes": ["Band gap in TASK, by VASP, on the structure that r²SCAN gave: 2.42 eV, indirect, from the zone-boundary point k = (0, 0, 0.5) to the zone-boundary point k = (0.5, 0, −0.5). The least direct gap is 2.46 eV, at the zone-boundary point k = (0.5, 0, −0.5). Here k is in the reciprocal axes of the conventional cell.", "Band gap in r²SCAN itself, by our DFT code in the ground state: 2.35 eV, indirect, from the zone-boundary point k = (0, 0, 0.5) to the zone-boundary point k = (0.5, 0, −0.5)."]}, "run_times": {"this_calculation": ["VASP, TASK ground state and band-edge search (18 atoms, 36 k-points): 13 min on 16 vCPUs (AMD EPYC)."]}}